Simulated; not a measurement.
{"formula": "HfWO4", "space_group": "Cmmm", "property": "quasiparticle band gap", "method": {"name": "G₀W₀ from HSE06, without phonons or spin–orbit coupling", "program": "VASP 6.6.1", "known_error": "We have no test on such magnets, and in our tests on 15 magnetic insulators of 3d metals, G₀W₀ from HSE06 was within 0.45 eV of the measured gap, mostly an optical one, in five of divalent manganese, and 0.8 to 1.8 eV too wide in the others, but in one more, which r²SCAN leaves nearly without a gap, it was 1.1 eV too narrow."}, "notes": ["The d orbitals of W are filled as in the ground state, but neither HSE06 nor G₀W₀ has a U.", "Whether the gap is direct is judged in the zone of the magnetic cell, which is twice as large as the crystal's primitive cell and folds its bands.", "VASP gives the quasiparticle levels, in the ground state's magnetic order, and our own scripts extrapolate them in k-points and basis and interpolate them between k-points.", "The remaining notes are on the crystal's structure and ground state.", "The gap in r²SCAN+U may be too narrow, but a U on Mo or W can also open a gap in a crystal that is really a metal.", "The magnetic orders were compared without spin–orbit coupling, which is strong on W, and can change which is lowest.", "r²SCAN+U can choose the wrong magnetic order, or give one to a crystal that really has none."], "caution": "Some of these results are doubtful; see the notes after them.", "values": {"band_gap_eV": 1.35, "gap_type": "indirect", "least_direct_gap_eV": 1.56, "numerical_error_eV": 0.14, "band_gap_with_spin_orbit_eV": null, "band_gap_in_HSE06_eV": 0.83, "quasiparticle_weight_at_valence_top": 0.78, "quasiparticle_weight_at_conduction_bottom": 0.79}, "structure": {"cell": {"a": 6.707, "b": 6.792, "c": 3.211}, "sites": [["Hf", "2a", 0, 0, 0], ["W", "2c", 0.5, 0, 0.5], ["O", "4h", 0.1996, 0, 0.5], ["O", "4i", 0, 0.3049, 0]], "relaxed_in": "r²SCAN+U (U = 3 eV on W)", "starting_structure": "a calculated one from the Alexandria database"}, "ground_state": {"method": "r²SCAN+U", "program": "our DFT code", "energy_above_hull_meV_per_atom": 67, "band_gap_eV": 1.26, "band_gap_with_spin_orbit_eV": 1.3, "magnetic_order": "antiferromagnetic"}, "notes_on_the_results": {"notes": ["By their charge within the atoms' spheres, at the nearest k-points that were calculated, the states at the top are 62% W d and 22% O p, and those at the bottom 58% W d and 11% Hf d. In these runs HSE06's own gap is 0.83 eV. The electrons' permittivity ε∞, in the RPA on HSE06's orbitals, is 4.5 on the finest mesh. The quasiparticles' weights Z are 0.78 at the top and 0.79 at the bottom.", "Convergence: meshes of 4, 8 and 16 k-points, with the screening and the empty bands cut off at 100 eV, put the two edge states 1.16 eV apart. Extrapolating the mesh changes that by +0.02 eV, and extrapolating the basis by +0.18 eV. These steps are numerical, and only their sum is G₀W₀'s gap. The basis's effect was found by G₀W₀ from r²SCAN+U on a coarse mesh, with cutoffs of up to 370 eV, and carried to these states by a fit on their orbitals. The gap's numerical error is about ±0.14 eV, mostly from the basis.", "With spin–orbit coupling and the spins along c, the gap is 1.40 eV. The shifts are those of like states in self-consistent r²SCAN+U, at the edges' k-points and others near them in energy. That run has a U of 4 eV, starts from the collinear filling of the d orbitals, and tries no other. These values with the coupling are unsure, since on W the coupling may be strong enough to reorder a shell or to bring another level to the gap, which such shifts would miss.", "The basis's effect was found from orbitals whose gap on the coarse mesh is 2.0 eV, far from HSE06's. In our tests on three fluorides of Cu and Cr with such a difference, that effect was wrong by up to 0.6 eV, in either direction. The numerical error allows only 0.1 eV for this. Spin–orbit coupling on W could move the gap by tenths of an eV or more, either way.", "HSE06 can hold up moments and open a false gap in a compound of a 4d or 5d metal that is really a metal, as many ruthenates and molybdates are.", "The remaining notes are on the crystal's structure and ground state.", "A U works against bonds between atoms of Mo or W, and favours moments in their place. In this crystal, atoms of Mo or W have moments, and their polyhedra share edges or faces. Not all such neighbours really bond. But if these do, their moments, their couplings and the gap may be false, and a form with shorter bonds may be more stable. An oxide may also seem much more stable than it is: of 36 with such moments, the U lowered the energy above the hull in 28, and by over 100 meV per atom in 11."]}, "run_times": {"this_property": ["Our DFT code, r²SCAN+U single point with band energies (12 atoms, 672 k-points, bands at 5 k-points, spin-polarised): 24 s on 16 vCPUs (AMD EPYC)."]}}